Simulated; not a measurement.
{"formula": "C9H18S2Te", "space_group": "P2_1", "property": "Bader charges", "method": {"name": "r²SCAN+rVV10, with Bader's analysis of the density", "program": "our DFT code", "known_error": "In our tests on over 100 crystals, our DFT code's and VASP's mean charges of an element differed by 0.01 e in the median, and by about 0.3 e at most, in perchlorates, where our DFT code's match a calculation with all the electrons."}, "notes": ["Sites are numbered by element in the order of the structure's list, and are given only where an element's atoms differ by 0.05 e or more.", "A Bader charge is not an oxidation state: in a salt it's usually smaller, and in an alloy it also counts how the atoms share the space.", "Our own script averages the atoms' charges, and gives any maximum of the density on a bond between two like atoms of a non-metal or metalloid to those atoms.", "The values leave out spin–orbit coupling.", "The remaining notes are on the crystal's structure and ground state.", "In a crystal of molecules, the gap in r²SCAN+rVV10 was typically 35 to 45% narrower than by G₀W₀ in our tests."], "values": {"mean_charges_e": {"C": -0.1, "H": 0.03, "Te": 0.4, "S": -0.06}, "charges_of_unlike_sites_e": {"C1": -0.1, "C2": -0.3, "C3": 0.03, "C4": -0.3, "C5": -0.09, "C6": 0.03, "C7": 0.04, "C8": -0.09, "C9": -0.1}, "mean_basin_volumes_Å3": {"C": 8.9, "H": 6.4, "Te": 37.6, "S": 25.7}}, "structure": {"cell": {"a": 7.687, "b": 5.427, "c": 13.693, "beta": 94.34}, "sites": [["C", "2a", 0.0027, 0, 0.3649], ["C", "2a", 0.0267, 0.6839, 0.2284], ["C", "2a", 0.0735, 0.2705, 0.6862], ["C", "2a", 0.2636, 0.8415, 0.059], ["C", "2a", 0.3023, 0.2311, 0.4501], ["C", "2a", 0.3778, 0.326, 0.3574], ["C", "2a", 0.4182, 0.9149, 0.1288], ["C", "2a", 0.4467, 0.1917, 0.1329], ["C", "2a", 0.4561, 0.6943, 0.6658], ["H", "2a", 0.0297, 0.1394, 0.3103], ["H", "2a", 0.0214, 0.0069, 0.7999], ["H", "2a", 0.0783, 0.1196, 0.6328], ["H", "2a", 0.0868, 0.5798, 0.5856], ["H", "2a", 0.1657, 0.6682, 0.25], ["H", "2a", 0.2092, 0.3087, 0.7117], ["H", "2a", 0.2023, 0.3566, 0.4735], ["H", "2a", 0.2592, 0.643, 0.0466], ["H", "2a", 0.2659, 0.9322, 0.9878], ["H", "2a", 0.2788, 0.306, 0.2964], ["H", "2a", 0.3267, 0.2867, 0.149], ["H", "2a", 0.3499, 0.7384, 0.6109], ["H", "2a", 0.4033, 0.2162, 0.5107], ["H", "2a", 0.4009, 0.8427, 0.2021], ["H", "2a", 0.4033, 0.5238, 0.3652], ["H", "2a", 0.4821, 0.26, 0.062], ["H", "2a", 0.4629, 0.3261, 0.8938], ["H", "2a", 0.4742, 0.4943, 0.6653], ["Te", "2a", 0.0103, 0.9422, 0.1064], ["S", "2a", 0.2059, 0.9263, 0.4359], ["S", "2a", 0.3753, 0.7883, 0.7812]], "relaxed_in": "r²SCAN+rVV10", "starting_structure": "a measured one from the Crystallography Open Database"}, "ground_state": {"method": "r²SCAN+rVV10", "program": "our DFT code", "energy_above_hull_meV_per_atom": 97, "magnetic_order": "none"}, "run_times": {"this_property": ["Our DFT code, r²SCAN+rVV10 single point with Bader charges (60 atoms, 80 k-points): 56 s on 16 vCPUs (Intel Xeon)."]}}